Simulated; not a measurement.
{"material": "amorphous Al₇₆Si₂₄ oxynitride with 48% N", "nominal_atomic_percent": {"Al": 32.95, "N": 27.19, "O": 29.45, "Si": 10.41}, "how_its_cells_were_made": "The learned potential PET-MAD-S 1.6 cooled 6 melts of about 102 atoms (starting temperature 3900 to 4100 K) at 85 to 91 K/ps, with its pressure corrected to DFT's, to 45% of their starting temperature, and then to 300 K in a few ps. VASP, in r²SCAN+rVV10 without spin, then relaxed each glass's atoms and volume at 0 K. Springs kept the hot anions from pairing. So fast a quench leaves more disorder than a real glass has, and the composition may really crystallise or unmix.", "cell": "Number 6 of 6. One cell's values scatter about the glass's.", "atoms_in_the_cell": {"Al": 34, "N": 28, "O": 31, "Si": 11}, "structure": {"method": "A learned potential's quench, last relaxed in r²SCAN+rVV10 by our DFT code.", "cubic_cell_side_angstrom": 10.481, "positions_angstrom": {"Al": [[9.49, 1.09, 4.46], [7.46, 7.45, 2.0], [1.83, 6.64, 5.03], [4.46, 6.37, 9.29], [9.74, 1.89, 7.51], [6.16, 5.17, 1.17], [4.06, 1.65, 9.92], [4.11, 0.57, 2.31], [10.37, 6.01, 9.33], [8.74, 6.04, 4.41], [1.85, 2.66, 1.56], [1.33, 7.24, 1.48], [7.84, 3.43, 3.5], [5.9, 8.76, 8.87], [2.67, 9.04, 5.05], [7.56, 10.47, 7.01], [2.58, 1.17, 4.46], [8.29, 9.84, 10.28], [8.92, 4.78, 7.09], [3.61, 2.8, 7.06], [7.48, 7.32, 6.74], [8.14, 9.15, 4.47], [5.34, 3.24, 2.92], [9.3, 1.99, 1.34], [10.06, 7.88, 6.74], [4.7, 7.95, 1.49], [0.56, 8.75, 3.86], [5.14, 6.4, 4.14], [6.7, 0.15, 1.99], [1.64, 10.37, 1.56], [6.16, 4.12, 5.56], [3.06, 9.28, 10.09], [6.08, 3.77, 8.39], [0.6, 8.91, 9.38]], "N": [[3.26, 0.39, 0.61], [2.02, 9.93, 3.43], [9.09, 6.35, 6.18], [0.06, 7.49, 8.44], [2.11, 9.51, 8.6], [5.77, 2.35, 9.52], [7.92, 6.08, 0.76], [9.53, 5.04, 2.98], [5.94, 5.23, 9.7], [6.03, 6.75, 5.76], [4.89, 8.9, 7.3], [8.34, 8.92, 6.3], [3.59, 7.38, 5.02], [1.19, 4.88, 4.85], [7.88, 1.02, 0.67], [0.96, 6.97, 3.24], [7.03, 10.28, 8.91], [5.97, 0.68, 6.33], [1.74, 4.48, 2.02], [6.38, 2.61, 4.4], [7.12, 7.43, 8.57], [1.45, 8.78, 0.63], [5.79, 6.74, 2.34], [2.93, 0.04, 6.07], [1.01, 8.22, 5.59], [7.1, 10.46, 3.81], [4.57, 8.08, 10.12], [3.69, 1.2, 8.08]], "O": [[0.57, 1.41, 1.42], [4.92, 4.65, 4.18], [6.88, 3.91, 2.12], [0.87, 1.3, 7.59], [0.68, 4.48, 9.33], [9.71, 9.89, 3.89], [3.16, 6.79, 1.71], [2.7, 3.94, 7.94], [7.58, 8.98, 1.19], [2.65, 2.89, 10.38], [4.42, 0.69, 4.15], [2.59, 2.71, 5.64], [3.07, 5.38, 10.15], [7.64, 4.73, 4.66], [5.48, 1.63, 1.98], [4.49, 4.34, 1.59], [8.97, 2.14, 3.12], [7.32, 4.11, 7.13], [9.83, 10.03, 9.66], [0.59, 1.97, 4.67], [2.88, 1.99, 2.82], [8.29, 7.57, 3.57], [3.99, 6.41, 7.65], [10.23, 3.5, 6.69], [9.42, 3.64, 0.75], [0.02, 6.22, 0.66], [8.77, 5.29, 8.87], [5.05, 3.69, 6.91], [5.11, 9.55, 2.06], [8.86, 1.11, 6.16], [8.45, 2.06, 8.67]], "Si": [[7.45, 6.11, 9.52], [0.74, 5.23, 3.24], [4.53, 0.03, 6.91], [6.01, 0.98, 4.66], [7.19, 1.46, 9.58], [2.17, 0.34, 7.65], [9.3, 5.15, 1.29], [1.03, 3.33, 5.54], [2.2, 4.13, 9.39], [4.61, 7.39, 6.51], [3.14, 5.18, 1.39]]}}, "density": {"method": "The volume that VASP's r²SCAN+rVV10 gave after the learned potential's quench.", "known_error": "It was 4% from the measured density (root mean square) in 45 oxide glasses and dense films.", "g_per_cm3": 3.05}, "thermal_conductivity": {"method": "Calculated by the harmonic theory of Allen and Feldman, in r²SCAN+rVV10 without spin, by our plane-wave PAW DFT code. That relaxed the cell's atoms again at its volume, to 0.003 eV/Å, and found its force constants by perturbation theory, at 500 eV and Γ. They were interpolated to 4×4×4 wavevectors, with the long-ranged forces of the Born charges. A mode's diffusivity sums its couplings to the others by the heat flux, and we gave that sum's delta function a Gaussian's standard deviation of 1.6 meV, which is four spacings of the lower half of the modes. The modes have Bose–Einstein statistics, and the structure is frozen at every temperature. Anharmonicity, the long free paths of sound waves, any electrons' heat and a film's interfaces are left out.", "known_error": "It usually reads low, and it failed its check on films. For about 55 bulk oxide glasses at room temperature, it gave a median 0.8 of the measured value, and 0.65 to 1.1 for eight in ten. About a quarter of those were measured as diffusivities, which we multiplied by our own heat capacities. For 19 oxide and nitride films the median was 0.8 too, but that range was 0.5 to 1.6, and it predicted the changes between one laboratory's films no better than assuming none. In–Zn and In–Ga–Zn oxides read 0.45 to 0.75, and no oxide of Hf or Zr could be checked. Other temperatures are nearly unchecked, and the cold values can be much lower still, as Si₃N₄'s was at 100 K.", "cautions": ["Some of these results are doubtful; see the notes after them."], "at_300_k_w_per_m_k": 1.42, "along_x_y_and_z_at_300_k_w_per_m_k": [1.44, 1.45, 1.36], "by_temperature_w_per_m_k": {"100 K": 0.522, "150 K": 0.846, "200 K": 1.1, "250 K": 1.28, "300 K": 1.42, "400 K": 1.59, "500 K": 1.69, "600 K": 1.76}, "notes_on_the_results": {"cautions": ["In this cell, the Bragg reflections are near or over our limit for a glass, so there may be some crystalline order.", "In this cell, halving or doubling the Gaussian changes the value at 100 K by 13%."]}}, "dielectric_response": {"method": "Perturbation theory in r²SCAN+rVV10 by our DFT code, on a shifted 2×2×2 mesh, with the ions' part from the harmonic modes at Γ. One soft mode can dominate that part in a cell.", "known_error": "These weren't themselves checked against measurements. In 356 oxide cells both constants were a median 2% above those of a method in VASP, whose static constant erred by about 25% against measured oxides. That one was 1.6 to 1.8 times too high for five of nine films with much La or Zr, and only 0.4 to 0.6 of the four highest measured constants, those of Nb₂O₅, SrTa₂O₆, LaLuO₃ and a bismuth borate.", "electronic_dielectric_constant": 3.45, "static_dielectric_constant": 8.63, "mean_born_charges_e": {"Al": 2.71, "N": -2.32, "O": -1.98, "Si": 3.11}}, "run_times": ["r²SCAN+rVV10 relaxation, perturbation theory with a field and Allen–Feldman sums in our DFT code (104 atoms): 385 s on 16 vCPUs (AMD EPYC)."]}